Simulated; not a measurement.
{"formula": "C24H30Cl2N2O6", "space_group": "P-1", "property": "refractive index and optical absorption", "method": {"name": "r²SCAN+rVV10 by independent particles, moved to HSE06's gap, without excitons, local fields, phonons or spin–orbit coupling", "program": "dft", "known_error": "In our tests on three crystals of molecules or rare-gas atoms the refractive index was 6 to 9% too high, partly because their relaxed cells are denser than the measured ones."}, "notes": ["Local fields, which are strong in a molecule or a molecular ion, would lower the index most along its bonds, and can halve the birefringence, though they hardly changed a carbonate's.", "The onsets rest on HSE06's gap, which is too narrow in such crystals, and leave out excitons, which lower a real edge and so take back much of that error, or reverse it. In our two tests, that gap lay 0.3 and 0.4 eV above the measured edge of absorption.", "Coordinates of k are in the reciprocal axes of the conventional cell.", "The remaining notes are on the crystal's structure and ground state.", "In a crystal of molecules, the gap in r²SCAN+rVV10 was typically 35 to 45% narrower than by G₀W₀ in our tests."], "structure": {"cell": {"a": 4.997, "b": 8.067, "c": 15.766, "alpha": 75.39, "beta": 89.38, "gamma": 74.97}, "sites": [["C", "2i", 0.0116, 0.4238, 0.3103], ["C", "2i", 0.0633, 0.4927, 0.5448], ["C", "2i", 0.0847, 0.7692, 0.0551], ["C", "2i", 0.1025, 0.3224, 0.1698], ["C", "2i", 0.1022, 0.0356, 0.753], ["C", "2i", 0.1108, 0.0725, 0.834], ["C", "2i", 0.116, 0.813, 0.1398], ["C", "2i", 0.1352, 0.883, 0.3023], ["C", "2i", 0.1375, 0.4074, 0.4005], ["C", "2i", 0.2178, 0.3262, 0.2567], ["C", "2i", 0.356, 0.7371, 0.1953], ["C", "2i", 0.3649, 0.7709, 0.277], ["H", "2i", 0.0609, 0.436, 0.7253], ["H", "2i", 0.1342, 0.3518, 0.58], ["H", "2i", 0.1712, 0.629, 0.6823], ["H", "2i", 0.2085, 0.2667, 0.4361], ["H", "2i", 0.2084, 0.2218, 0.0709], ["H", "2i", 0.2485, 0.5431, 0.5363], ["H", "2i", 0.2779, 0.946, 0.7332], ["H", "2i", 0.2962, 0.0131, 0.8771], ["H", "2i", 0.3049, 0.188, 0.2935], ["H", "2i", 0.2871, 0.6639, 0.9611], ["H", "2i", 0.3231, 0.4573, 0.3928], ["H", "2i", 0.396, 0.3826, 0.2433], ["H", "2i", 0.5028, 0.693, 0.04], ["H", "2i", 0.4528, 0.2902, 0.6787], ["H", "2i", 0.465, 0.3533, 0.8232], ["O", "2i", 0.1353, 0.601, 0.8602], ["O", "2i", 0.1541, 0.2005, 0.9789], ["O", "2i", 0.2882, 0.2255, 0.1294], ["N", "2i", 0.3111, 0.6952, 0.0188], ["Cl", "2i", 0.1469, 0.9204, 0.4061]], "relaxed_in": "r²SCAN+rVV10", "starting_structure": "a measured one from the Crystallography Open Database"}, "values": {"refractive_index_at_long_wavelengths": 1.7, "electronic_permittivity": 2.89, "refractive_index_at_589_nm": 1.74, "refractive_index_at_589_nm_by_polarisation": {"at 32° from b": 1.52, "at 32° from a": 1.8, "at 13° from c": 1.87}, "birefringence_at_long_wavelengths": 0.308, "birefringence_at_589_nm": 0.349, "abbe_number": 26, "onset_of_direct_absorption_at_1_per_μm_eV": 4.75, "onset_above_band_gap_eV": 0.04, "onset_of_direct_absorption_at_10_per_μm_eV": 4.77, "direct_absorption_at_589_nm_per_μm": 0, "efficiency_of_an_ideal_solar_cell_0.5_μm_thick_by_direct_absorption_percent": 0.0}, "ground_state": {"method": "r²SCAN+rVV10", "program": "dft", "energy_above_hull_meV_per_atom": 162, "magnetic_order": "none"}, "notes_on_the_results": {"notes": ["Every transition is moved up by 0.78 eV, which makes the least direct gap 4.75 eV, as in HSE06. The band gap in HSE06 is 4.71 eV, and without phonons nothing is absorbed between the two.", "The transition across r²SCAN+rVV10's least direct gap, at a point near k = (0.5, 0.27, 0.25), is weak: its Kane energy 2|p|²/m is 0.42 eV, as a mean over polarisations. The first transition at that point whose mean Kane energy is 1 eV or more lies 0.06 eV higher. But absorption is strong just above that gap, so the transition across the least direct gap doesn't describe the edge.", "Some polarisation reaches 1 per μm at 4.75 eV, and at 5.28 eV all of them do, a spread of 0.53 eV. The first polarisation lies at 31° from c and the last at 35° from b, 82° apart.", "Up to 12 eV, the mean ε₂, smoothed by 0.1 eV, has peaks of 4.4 at 5.0 eV, 2.4 at 6.1 eV, 1.8 at 8.0 eV and 1.8 at 9.7 eV.", "The remaining notes are on the crystal's structure and ground state.", "Its volume ends 6% smaller than in the measured structure from which it began. The calculation leaves out thermal and zero-point expansion."]}, "run_times": {"this_property": ["HSE06 single point with band energies (64 atoms, 12 k-points, bands at 8 k-points): 59 s on 16 vCPUs (Intel Xeon).", "r²SCAN+rVV10 single point with independent-particle optics (64 atoms, 30 k-points, 241 bands, k·p interpolation between the k-points): 84 s on 16 vCPUs (Intel Xeon).", "r²SCAN+rVV10 single point with independent-particle optics (64 atoms, 30 k-points, 1 k-point for the optics, 95 empty bands): 42 s on 16 vCPUs (Intel Xeon).", "Together these used 49 vCPU-minutes."]}}